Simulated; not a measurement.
{"formula": "CaMn6P4", "space_group": "P-6m2", "property": "relaxed structure and formation energy", "method": {"name": "r²SCAN", "program": "dft", "known_error": "On magnetic metals in our tests, it missed measured formation enthalpies by 0.08 eV per atom and volumes by 2% on average. Its competing phases and elements may have used any of our builds. Put on one zero, their energies agreed within 0.13 meV per atom in nine of ten, but about one magnetic run in fifty ended in another state."}, "notes": ["A learned potential took the relaxation's first steps, and DFT finished it. No distortion of lower symmetry was looked for, except any that an order of spins or orbitals brings, so the crystal may be unstable against one.", "The hull is built from a list of measured and predicted phases of these elements, in the same method. Most of those were relaxed by a learned potential and then loosely by DFT, which in a few left the potential's cell as it was.", "In our tests the cohesive energies of 22 transition metals missed by 0.4 eV per atom on average, and a compound carries its elements' errors in proportion.", "The states at the Fermi level are averaged over about 0.1 eV.", "A label such as Mn1 counts that element's sites, in the structure's order.", "Our list of phases has no other structure of this formula, so none was compared.", "r²SCAN can give a metal moments that are too large, or that the real one lacks, and can choose the wrong order.", "r²SCAN's large moments on Mn made several metals' volumes over 5% too large in our tests."], "caution": "Some of these results are doubtful; see the notes after them.", "values": {"formation_energy_eV_per_atom": -0.667, "energy_above_hull_meV_per_atom": 84, "cohesive_energy_eV_per_atom": 3.85, "band_gap_eV": 0.0, "states_at_fermi_level_per_eV_per_atom": 0.52, "unenhanced_sommerfeld_coefficient_mJ_per_K2_per_mol_of_atoms": 1.22, "density_g_per_cm3": 5.09, "volume_Å3_per_atom": 14.64, "magnetic_order": "ferrimagnetic", "kind_of_order_is_decided_in_this_method": true, "net_moment_μB_per_formula_unit": 0.41, "dimensions_of_bonding": 3, "is_polar": false, "nearest_neighbours_Å": {"Mn–P": 2.39, "Ca–P": 2.87}, "neighbours": {"Ca": "6 P at 2.87 Å [CaP₆ trigonal prism]", "Mn1": "5 P at 2.54 Å and 6 Mn (2 at 2.77 and 4 at 2.87 Å)", "Mn2": "4 P (2 at 2.39 and 2 at 2.42 Å) and 6 Mn (2 at 2.78 and 4 at 2.87 Å) [MnP₄ tetrahedron, angles 97 to 113°]", "P1": "9 Mn (6 at 2.42 and 3 at 2.54 Å)", "P2": "6 Mn (2 at 2.39 and 4 at 2.54 Å) and 2 Ca at 2.87 Å"}, "shortest_distances_of_other_pairs_Å": {"Ca–Mn": 3.11, "Ca–Ca": 3.62}, "lowest_mixture_of_other_formulas": [{"formula": "Mn2P", "space_group": "Pnma", "share_of_atoms": 0.545, "formation_energy_eV_per_atom": -0.553, "structure_is_by_analogy": true}, {"formula": "CaMn2P2", "space_group": "P-3m1", "share_of_atoms": 0.455, "formation_energy_eV_per_atom": -0.989, "structure_is_from": "the Materials Project"}], "energy_above_that_mixture_meV_per_atom": 84}, "structure": {"cell": {"a": 7.164, "c": 3.622}, "sites": [["Ca", "1a", 0, 0, 0], ["Mn", "3j", 0.5377, 0.4623, 0], ["Mn", "3k", 0.2039, 0.7961, 0.5], ["P", "1c", "1/3", "2/3", 0], ["P", "3k", 0.8208, 0.1792, 0.5]], "relaxed_in": "r²SCAN", "before_relaxation": {"source": "a guess, made by putting other elements into a known structure and scaling its cell", "space_group": "P-6m2", "cell": {"a": 6.746, "c": 3.646}, "sites": [["Ca", "1a", 0, 0, 0], ["Mn", "3j", 0.537, 0.463, 0], ["Mn", "3k", 0.2031, 0.7969, 0.5], ["P", "1c", "1/3", "2/3", 0], ["P", "3k", 0.8116, 0.1884, 0.5]]}}, "notes_on_the_results": {"notes": ["Through its 6 P, Ca shares faces with 2 Ca, edges with 12 Mn, and corners with 12 Mn. Through its 5 P, Mn1 shares edges with 2 Ca and 8 Mn, and corners with 4 Ca and 12 Mn (Mn–P–Mn 120 to 133°). Through its 4 P, Mn2 shares edges with 2 Ca and 6 Mn, and corners with 14 Mn (Mn–P–Mn 97 to 141°).", "The formation energy is relative to fcc Ca, antiferromagnetic δ-Mn (lower in r²SCAN than its usual form) and black P (measured enthalpies usually start from red P or else from white P, which lies higher).", "The Mn₂P in the mixture lies 18 meV per atom below a measured form, which is in space group P-62m (COD 1539073).", "A non-collinear magnetic order, of which none was calculated, is likely to be lower.", "In its magnetic order, a distortion strains the crystal by up to 0.6% and shifts atoms by up to 0.03 Å, which is averaged out in the structure that is given."]}, "run_times": {"relaxation_and_ground_state": ["The learned potential PET-OMat, first guess at the structure, which DFT may not use (11 atoms): 11 s on 4 vCPUs (AMD EPYC).", "r²SCAN single point, 14 runs (11 atoms): from 10 s (396 k-points, spin-polarised, light settings) to 44 s (686 k-points, spin-polarised) on 4 vCPUs (AMD EPYC), summing to 5.4 min.", "r²SCAN single point, 21 runs (spin-polarised): from 11 s (11 atoms, 396 k-points, light settings) to 26 s (11 atoms, 540 k-points) on 16 vCPUs (AMD EPYC), summing to 5.7 min.", "r²SCAN relaxation, 5 runs (spin-polarised): from 19 s (11 atoms, 270 k-points, 7 steps) to 39 s (22 atoms, 128 k-points, 6 steps) on 16 vCPUs (AMD EPYC), summing to 2.4 min.", "r²SCAN single point with band energies (11 atoms, 540 k-points, bands at 246 k-points, spin-polarised): 42 s on 16 vCPUs (AMD EPYC).", "Together these used 2.7 vCPU-hours."]}}